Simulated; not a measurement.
{"material": "amorphous Hf₇₀La₂₃Y₇ oxynitride with 43% N", "nominal_atomic_percent": {"Hf": 27.75, "La": 9.12, "N": 25.95, "O": 34.4, "Y": 2.77}, "how_its_cells_were_made": "The learned potential PET-MAD-S 1.6 cooled 6 melts of about 100 atoms (starting temperature 4400 to 4500 K) at 98 to 300 K/ps, with its pressure corrected to DFT's, to 45% of their starting temperature, and then to 300 K in a few ps. VASP, in r²SCAN+rVV10 without spin, then relaxed each glass's atoms and volume at 0 K. Springs kept the hot anions from pairing. So fast a quench leaves more disorder than a real glass has, and the composition may really crystallise or unmix.", "cells": 6, "density": {"method": "The volume that VASP's r²SCAN+rVV10 gave after the learned potential's quench.", "known_error": "It was 4% from the measured density (root mean square) in 45 oxide glasses and dense films.", "g_per_cm3": 8.5}, "thermal_conductivity": {"method": "Calculated by the harmonic theory of Allen and Feldman, in r²SCAN+rVV10 without spin, by our plane-wave PAW DFT code. That relaxed each cell's atoms again at its volume, to 0.003 eV/Å, and found its force constants by perturbation theory, at 500 eV and Γ. They were interpolated to 4×4×4 wavevectors, with the long-ranged forces of the Born charges. A mode's diffusivity sums its couplings to the others by the heat flux, and we gave that sum's delta function a Gaussian's standard deviation of 0.96 to 1 meV, which is four spacings of the lower half of the modes. The modes have Bose–Einstein statistics, and the structure is frozen at every temperature. Anharmonicity, the long free paths of sound waves, any electrons' heat and a film's interfaces are left out.", "known_error": "It usually reads low, and it failed its check on films. For about 55 bulk oxide glasses at room temperature, it gave a median 0.8 of the measured value, and 0.65 to 1.1 for eight in ten. About a quarter of those were measured as diffusivities, which we multiplied by our own heat capacities. For 19 oxide and nitride films the median was 0.8 too, but that range was 0.5 to 1.6, and it predicted the changes between one laboratory's films no better than assuming none. In–Zn and In–Ga–Zn oxides read 0.45 to 0.75, and no oxide of Hf or Zr could be checked. Other temperatures are nearly unchecked, and the cold values can be much lower still, as Si₃N₄'s was at 100 K.", "numerical_tests": "In tests on three to fourteen oxide cells each, other k-points, a higher cutoff or HSE06 moved the value at 300 K by under 2%. Twice the atoms moved Al₂O₃'s by 2%, and SiO₂'s by −1 ± 8%. VASP's force constants, with our own sum, agreed within 3% in two cells.", "cautions": ["Some of these results are doubtful; see the notes after them."], "at_300_k_w_per_m_k": 0.743, "its_standard_error_over_the_cells": 0.02, "by_cell_at_300_k_w_per_m_k": {"1": 0.782, "2": 0.681, "3": 0.756, "4": 0.791, "5": 0.745, "6": 0.702}, "thermal_diffusivity_at_300_k_mm2_per_s": 0.33, "by_temperature_w_per_m_k": {"100 K": 0.4, "150 K": 0.529, "200 K": 0.625, "250 K": 0.694, "300 K": 0.743, "400 K": 0.803, "500 K": 0.837, "600 K": 0.857}, "notes_on_the_results": {"cautions": ["In cells 4 and 5, some interpolated modes away from Γ are imaginary, and are left out."]}}, "minimum_thermal_conductivity": {"method": "Cahill and Pohl's formula, for comparison, with the speeds of sound from Voigt's averages of VASP's r²SCAN+rVV10 elastic constants. For those a learned potential proposed how the ions follow a strain.", "known_error": "For about 75 oxides and nitrides, the value at 300 K was a median 1.0 times the measured one, and 0.7 to 1.6 for eight in ten. Such cells' Young's moduli average about a fifth under the measured ones, so the speeds are probably a tenth low.", "longitudinal_and_transverse_speeds_km_per_s": [4.52, 2.33], "at_300_k_w_per_m_k": 0.79, "at_high_temperature_w_per_m_k": 0.86}, "thermodynamics": {"method": "Our harmonic sums over the same r²SCAN+rVV10 modes of our DFT code, at constant volume.", "known_error": "They weren't checked against measurements. They leave out anharmonicity, expansion, the glass transition and the configurational entropy.", "heat_capacity_j_per_g_k": {"100 K": 0.124, "150 K": 0.175, "200 K": 0.215, "250 K": 0.244, "300 K": 0.265, "400 K": 0.291, "500 K": 0.306, "600 K": 0.315}, "vibrational_entropy_at_300_k_j_per_k_and_mole_of_atoms": 22.6, "zero_point_energy_mev_per_atom": 62.4}, "vibrations": {"method": "Our sums over the same harmonic r²SCAN+rVV10 modes and Allen–Feldman diffusivities of our DFT code, with the cells pooled. A participation ratio is 1 where all atoms share a mode's energy equally.", "known_error": "They weren't checked against measurements. In four cells of various glasses, VASP's wavenumbers agreed within about 5 cm⁻¹ (root mean square). So small a cell describes the lowest band poorly, and overstates a localised mode's participation ratio.", "columns": ["per cent of the modes", "their mean diffusivity in mm²/s", "per cent of the conductivity at 300 K", "their mean participation ratio at Γ", "per cent of the infrared intensity at Γ, by the Born charges of every cell"], "by_wavenumber_per_cm": {"0 to 50": [2.6, 0.755, 7.4, 0.22, 0.2], "50 to 100": [10.5, 0.453, 18.2, 0.26, 1.1], "100 to 150": [12.4, 0.376, 17.6, 0.28, 2.1], "150 to 200": [10.2, 0.306, 11.4, 0.32, 3.0], "200 to 250": [8.1, 0.206, 5.9, 0.31, 5.2], "250 to 300": [6.0, 0.214, 4.3, 0.26, 11.6], "300 to 350": [6.2, 0.299, 5.9, 0.26, 16.7], "350 to 400": [6.2, 0.326, 6.0, 0.26, 15.5], "400 to 450": [6.6, 0.315, 5.8, 0.28, 10.7], "450 to 500": [6.4, 0.305, 5.0, 0.27, 9.8], "500 to 550": [6.4, 0.288, 4.3, 0.26, 8.0], "550 to 600": [5.2, 0.312, 3.4, 0.27, 5.9], "600 to 650": [3.7, 0.283, 2.0, 0.23, 4.0], "650 to 700": [3.0, 0.264, 1.4, 0.22, 1.9], "700 to 750": [2.9, 0.202, 0.9, 0.15, 1.6], "750 to 800": [2.1, 0.104, 0.3, 0.09, 1.5], "800 to 850": [1.2, 0.057, 0.1, 0.04, 1.0], "850 to 900": [0.2, 0.012, 0.0, 0.03, 0.2], "900 to 950": [0.1, 0.011, 0.0, 0.03, 0.1]}}, "dielectric_response": {"method": "Perturbation theory in r²SCAN+rVV10 by our DFT code, on a shifted 2×2×2 mesh, with the ions' part from the harmonic modes at Γ. One soft mode can dominate that part in a cell, so these are medians over every cell.", "known_error": "These weren't themselves checked against measurements. In 356 oxide cells both constants were a median 2% above those of a method in VASP, whose static constant erred by about 25% against measured oxides. That one was 1.6 to 1.8 times too high for five of nine films with much La or Zr, and only 0.4 to 0.6 of the four highest measured constants, those of Nb₂O₅, SrTa₂O₆, LaLuO₃ and a bismuth borate.", "electronic_dielectric_constant": 5.52, "static_dielectric_constant": 26.5, "mean_born_charges_e": {"Hf": 4.59, "La": 4.29, "N": -3.24, "O": -2.72, "Y": 3.84}}, "notes_on_the_results": {"remarks": ["3 of the 6 melts showed Bragg peaks at first, and ended amorphous only when cooled again, faster."]}, "run_times": ["r²SCAN+rVV10 relaxation, perturbation theory with a field and Allen–Feldman sums in our DFT code, 6 runs (98 to 101 atoms): 617 to 1,733 s each on 16 vCPUs (AMD EPYC)."]}